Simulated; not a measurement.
{"formula": "Pb2U3S8", "space_group": "C2/m", "property": "magnetic ground state among collinear orders", "method": {"name": "r²SCAN+rVV10", "program": "dft", "known_error": "On compounds of Ce, Yb and the actinides in our tests, it told rightly whether a magnet has a net moment or is an antiferromagnet in 29 of 41, and gave moments to 30 of 43 that have no magnetic order. Its competing phases and elements may have used any of our builds. Put on one zero, their energies agreed within 0.13 meV per atom in nine of ten, but about one magnetic run in fifty ended in another state."}, "notes": ["The moments are spins alone, and a site's is that within a sphere whose radius is about 0.4 of its atom's shortest bond.", "A label such as U1 counts that element's sites, in the structure's order.", "The values with spin–orbit coupling rest on a further run, with no atom moved and the spins started along c. All the others leave it out. A small change in an actinide's spin doesn't show that the coupling matters little.", "The polarisation is averaged over about 0.1 eV.", "A partly filled 5f shell has several states in r²SCAN, and a calculation can end in one that is up to 0.1 eV per atom above the lowest, with another gap and another ranking of the magnetic orders.", "The moments on uranium are the spins alone, without the orbital moment, which opposes the spin and is usually as large or larger. The real moments on uranium, and their order, may be quite different, or they may vanish.", "r²SCAN+rVV10 can give a metal moments that are too large, or that the real one lacks, and can choose the wrong order."], "caution": "Some of these results are doubtful; see the notes after them.", "structure": {"cell": {"a": 14.081, "b": 8.057, "c": 6.925, "beta": 109.57}, "sites": [["Pb", "4i", 0.2683, 0, 0.841], ["U", "2a", 0, 0, 0], ["U", "4h", 0, 0.2585, 0.5], ["S", "4i", 0.1066, 0, 0.4107], ["S", "4i", 0.3881, 0, 0.5653], ["S", "8j", 0.1137, 0.2304, 0.8986]], "relaxed_in": "r²SCAN+rVV10", "starting_structure": "a calculated one from the Alexandria database"}, "values": {"magnetic_order": "ferromagnetic", "kind_of_order_is_decided_in_this_method": false, "net_moment_μB_per_formula_unit": 6.0, "magnetisation_T": 0.19, "site_moments_μB": {"U1": 1.99, "U2": 1.86, "S1": -0.07, "S2": -0.07, "S3": -0.06}, "spin_polarisation_at_fermi_level_percent": 100, "whole_band_gap_of_the_insulating_spin_eV": 2.6, "with_spin_orbit": {"sizes_of_spin_moments_μB": {"U": {"from": 1.73, "to": 1.84}}, "net_spin_moment_μB_per_formula_unit": 5.65}, "without_it_on_the_same_k_points": {"sizes_of_spin_moments_μB": {"U": {"from": 1.86, "to": 1.99}}, "net_spin_moment_μB_per_formula_unit": 6.0}, "list_of_orders": [{"order": "parallel spins", "energy_meV_per_magnetic_atom": 0}, {"order": "spins opposed in none of the U2–U2 pairs at 3.89 Å, none of the U1–U2 pairs at 4.04 Å, all at 7.00 Å and all of the U2–U2 pairs at 7.04 Å", "energy_meV_per_magnetic_atom": 1.3}, {"order": "spins opposed in none of the U2–U2 pairs at 3.89 Å, half of the U1–U2 pairs at 4.04 Å, half at 7.00 Å and none of the U2–U2 pairs at 7.04 Å", "energy_meV_per_magnetic_atom": 14.6}, {"order": "spins opposed in all of the U2–U2 pairs at 3.89 Å, none of the U1–U2 pairs at 4.04 Å, half at 7.00 Å and half of the U2–U2 pairs at 7.04 Å", "energy_meV_per_magnetic_atom": 21}]}, "ground_state": {"method": "r²SCAN+rVV10", "program": "dft", "energy_above_hull_meV_per_atom": 104}, "notes_on_the_results": {"notes": ["By their coarse meshes of k-points, the list's energies can be several meV off.", "The magnetic order is undecided, since the lowest states are too close to rank with confidence. One of them has opposed spins and no net moment, and the values are for another.", "This is the lowest state found from 15 collinear starts. The list's distances and energies, per U, are from rougher runs with fewer k-points, on the structure relaxed from parallel spins. With the full k-points, and relaxed only where that promised a gain, the best other state lies 1.3 meV per U higher. The list leaves out further states, from +14.9 up.", "It is a half-metal, with its gap in the minority spin. r²SCAN puts the filled 5f levels of uranium too high and the empty ones too low, which can close a gap, and then makes its magnetic order and spin polarisation unreliable."]}}